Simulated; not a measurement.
{"formula": "SrZr6O2F22", "space_group": "P6_3mc", "property": "point defect", "of": {"defect": "O vacancy", "site": ["O", "2b", "1/3", "2/3", 0.3535]}, "method": {"name": "DD-RSH-CAM supercell at one k-point, with the atoms held where r²SCAN left them after a search in PBEsol, and corrected for its size", "program": "VASP 6.6.1, with our DFT code for the band gap and the permittivities, and pydefect 0.10.1 for the correction", "known_error": "Seven anion vacancies' levels were 0.2 eV from measured ones on average."}, "notes": ["VASP then ran DD-RSH-CAM on three of the defect's structures and on the perfect cell, with the atoms held. Those are the states that were stable in r²SCAN or might become so, and the hybrid hasn't tested any other charge. The valence-band top is the perfect cell's highest level, moved by r²SCAN's step from its k-point to the true top, and the gap of 9.3 eV is DD-RSH-CAM's by our DFT code. DD-RSH-CAM's share of exact exchange falls from 100% at short range to 34% at long range, which is the inverse of the crystal's electronic permittivity, and is half way between at 0.3 Å. Where a band edge is made of d levels whose shell isn't full, DD-RSH-CAM's gap can be far too wide: by 1 to 3 eV in the monoxides from MnO to NiO (Liu et al., 2020, J. Phys.: Condens. Matter 32, 015502). In our tests it is 0.7 eV too wide in TiO₂, whose shell is empty, and in LiCoO₂, whose cobalt has no moment, it is 6.5 eV where HSE06 gives 4.2.", "The remaining notes are on the crystal's structure and ground state.", "The gap of a halide in r²SCAN is typically 25 to 35% too narrow, by our tests."], "caution": "Some of these results are doubtful; see the notes after them.", "values": {"host_band_gap_eV": 9.25, "stable_charges": [2, 0], "further_charges_may_be_stable": true, "transition_levels": [{"charges": "+2/0", "above_valence_band_eV": 7.68, "below_conduction_band_eV": 1.57}]}, "structure": {"cell": {"a": 7.51, "c": 15.03}, "sites": [["Sr", "2b", "1/3", "2/3", 0.0069], ["Zr", "6c", 0.1731, 0.8269, 0.3751], ["Zr", "6c", 0.1791, 0.8209, 0.652], ["O", "2b", "1/3", "2/3", 0.3535], ["O", "2b", "1/3", "2/3", 0.6772], ["F", "2a", 0, 0, 0.3074], ["F", "6c", 0.1135, 0.8865, 0.118], ["F", "6c", 0.1244, 0.8756, 0.9275], ["F", "6c", 0.1971, 0.8029, 0.5148], ["F", "6c", 0.4918, 0.5082, 0.1143], ["F", "6c", 0.493, 0.507, 0.9114], ["F", "12d", 0.0019, 0.331, 0.7635]], "relaxed_in": "r²SCAN", "starting_structure": "a guess, made by putting other elements into another crystal's structure, and relaxing or resizing it with learned potentials"}, "ground_state": {"method": "r²SCAN", "program": "our DFT code", "energy_above_hull_meV_per_atom": 0, "magnetic_order": "none"}, "notes_on_the_results": {"notes": ["The perfect crystal gains by a distortion that a defect or a carrier set off in another calculation, so it is probably unstable at 0 K, and these numbers are for the undistorted form.", "Charges from +2 to 0 were calculated, in a supercell of 186 atoms whose images lie 13.0 Å apart. There, at one mean-value k-point, away from Γ, VASP relaxed seven defect structures with PBEsol, and then, with r²SCAN, the best at each charge that the defect held. A relaxation stops, often at its first step in the second functional, once it is predicted to gain under 4 meV more in the first or 8 meV in the second, and that gain is counted. One that runs out of steps may have up to 50 meV left. The size correction (after Kumagai and Oba) uses a static permittivity of 11 to 32 by axis. Of two sites it is on the one that is lowest at a charge of +2, by 0.34 eV in PBEsol. Its other charges were started only there, and on another site its levels may differ.", "As the Fermi level rises through the gap, the defect's charge goes from +2 to 0. (+2/0) lies 7.68 eV above the valence-band top and 1.57 eV below the conduction-band bottom. It takes more than one electron at once (negative U), and there the charge +1 lies 0.22 eV higher. No negative state was found to be stable in the gap.", "Counting from the valence-band top, the study from r²SCAN's energies, in HSE06's gap of 6.8 eV, has (+2/0) at 5.59 eV. That puts (+2/0) 1.19 eV below HSE06's conduction-band bottom.", "At a charge of +2, its 3 nearest Zr (at first 2.11 Å away) move about 0.25 Å outwards, and its 3 nearest F (at first 2.42 Å away) move about 0.75 Å inwards. At a charge of 0, its 3 nearest Zr (at first 2.11 Å away) move by under 0.05 Å on average, and its 3 nearest F (at first 2.42 Å away) move about 0.15 Å inwards.", "No run was made at a negative charge, since the search stops where PBEsol shows no level of the defect's own for more electrons, so such a state isn't ruled out.", "The study in r²SCAN has these doubts, which the hybrid hasn't tested. With the Fermi level at the conduction-band bottom, F on O's site and a distant vacancy of F together cost 1.2 eV less, so there this vacancy may turn into such a pair."]}, "run_times": {"this_property": ["Our DFT code, r²SCAN DFPT permittivity and Born charges with their ground state (62 atoms, 18 k-points, further k-points of its own for the field's response): 79 s on 16 vCPUs (Intel Xeon).", "Our DFT code, RPA@r²SCAN dielectric matrix at one q-point with its ground state (62 atoms, 1 k-point, 3,063 empty bands, 100 eV screening cutoff): 4.8 min on 16 vCPUs (Intel Xeon).", "Our DFT code, DD-RSH-CAM single point (62 atoms, 18 k-points): 5.0 min on 32 vCPUs (Intel Xeon).", "Our DFT code, DD-RSH-CAM's screened stand-in single point with band energies (62 atoms, 18 k-points, bands at 1 k-point): 9.5 min on 32 vCPUs (Intel Xeon).", "Our DFT code, r²SCAN single point (62 atoms, 18 k-points): 38 s on 4 vCPUs (AMD EPYC).", "Our DFT code, HSE06 single point with band energies (62 atoms, 18 k-points, bands at 1 k-point): 3.6 min on 32 vCPUs (AMD EPYC).", "Our DFT code, r²SCAN single point with band energies (62 atoms, 32 k-points, bands at 4 k-points): 21 s on 16 vCPUs (AMD EPYC).", "Our DFT code, r²SCAN DFPT Γ-point phonons, permittivity and Born charges with their ground state (62 atoms, 18 k-points, further k-points of its own for the field's response): 4.3 min on 16 vCPUs (AMD EPYC).", "pydefect, finite-size charge corrections, 9 runs: 2 to 4 s each on 4 vCPUs, summing to 23 s.", "Its runs, timed or not, include those on the perfect crystal, and the semilocal search for the defect's structures."]}}